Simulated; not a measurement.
{"formula": "Pd8Ge2Sb", "space_group": "C2/m", "property": "plasma frequency and Fermi velocity", "method": {"name": "r²SCAN", "program": "The DFT code and BoltzTraP2 26.3.1", "known_error": "In our tests on 28 metals, its plasma frequencies missed the measured ones by 13% in the median and were mostly too high, most of all in the magnets Fe and FeSn, at 1.7 and 2.6 times the measured."}, "notes": ["BoltzTraP2 interpolated the bands from 947 irreducible k-points. The sums over the Fermi surface are at 300 K, without spin–orbit coupling. The plasma frequency is Drude's, unscreened. All electrons are taken to have one mean free path λ, which isn't calculated. Correlations that make electrons heavier are left out."], "structure": {"cell": {"a": 14.725, "b": 4.035, "c": 6.221, "beta": 110.5}, "sites": [["Pd", "4i", 0.0943, 0, 0.4676], ["Pd", "4i", 0.1741, 0, 0.9516], ["Pd", "4i", 0.306, 0, 0.7025], ["Pd", "4i", 0.468, 0, 0.2435], ["Ge", "4i", 0.3127, 0, 0.314], ["Sb", "2a", 0, 0, 0]], "relaxed_in": "r²SCAN", "starting_structure": "a calculated one from the Alexandria database"}, "values": {"plasma_frequency_eV": 4.68, "rms_fermi_velocity_1e5_m_per_s": 5.68, "resistivity_times_mean_free_path_1e-16_ohm_m2": 13.9, "lowest_plasma_frequency_eV": 3.82, "highest_plasma_frequency_eV": 5.07, "resistivity_times_mean_free_path_along_best_axis_1e-16_ohm_m2": 12.4, "resistivity_times_mean_free_path_along_worst_axis_1e-16_ohm_m2": 18.2}, "ground_state": {"method": "r²SCAN", "program": "dft", "energy_above_hull_meV_per_atom": 13, "magnetic_order": "none"}, "notes_on_the_results": {"notes": ["The plasma frequency is 5.07 eV along b, 5.03 at 5° from c and 3.82 at 5° from the normal to the bc plane, with a root mean square of 4.68. On their own k-mesh, these sums have 0.41 states per eV and atom at the Fermi level.", "The resistivity times λ is 12.4 × 10⁻¹⁶ Ω m² at 8° from the normal to the ab plane, 12.6 along b and 18.2 at 8° from a, with a harmonic mean of 13.9."]}, "run_times": {"this_property": ["r²SCAN single point with band energies, 5 runs (11 atoms, 288 k-points): from 15 s (bands at 128 k-points) to 33 s (bands at 947 k-points) on 16 vCPUs (AMD EPYC), summing to 2.2 min.", "BoltzTraP2, band interpolation and Boltzmann transport, 3 runs (11 atoms, 5 bands): from 8 s (128 irreducible k-points) to 10 s (947 irreducible k-points) on 4 vCPUs (AMD EPYC), summing to 28 s.", "Together these used 37 vCPU-minutes."]}}